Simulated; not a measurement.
{"formula": "Sn2NbCl8", "space_group": "C2/m", "property": "refractive index and optical absorption", "method": {"name": "r²SCAN+rVV10 by independent particles, moved to HSE06's gap, without excitons, local fields, phonons or spin–orbit coupling", "program": "dft", "known_error": "We have no test on magnets, and in our tests on 54 other crystals with direct gaps over 1.2 eV, it missed the refractive index measured below the gap by 3% on average."}, "notes": ["Spin–orbit coupling, which is left out, may change the gap and this spectrum.", "The onsets share the error of HSE06's gap. In our one test on a magnet of a 4d or 5d metal HSE06's gap was about 2 eV wider than the measured one, and in 44 magnetic insulators of 3d metals it missed by 0.7 eV on average.", "The remaining notes are on the crystal's structure and ground state.", "Without a U, the gap in r²SCAN+rVV10 of a compound with moments on an open d shell can be several times too narrow.", "r²SCAN+rVV10 can choose the wrong magnetic order, or give one to a crystal that really has none."], "caution": "Some of these results are doubtful; see the notes after them.", "values": {"refractive_index_at_long_wavelengths": 2.11, "electronic_permittivity": 4.43, "refractive_index_at_589_nm": 2.21, "refractive_index_at_589_nm_by_polarisation": {"nearly perpendicular to the ab plane": 2.13, "at 11° from a": 2.2, "at 8° from b": 2.3}, "birefringence_at_long_wavelengths": 0.071, "birefringence_at_589_nm": 0.162, "abbe_number": null, "onset_of_direct_absorption_at_1_per_μm_eV": 1.73, "onset_above_band_gap_eV": 0.19, "onset_of_direct_absorption_at_10_per_μm_eV": 2.75, "direct_absorption_at_589_nm_per_μm": 0.23, "efficiency_of_an_ideal_solar_cell_0.5_μm_thick_by_direct_absorption_percent": 11.4}, "structure": {"cell": {"a": 12.043, "b": 8.914, "c": 6.07, "beta": 109.89}, "sites": [["Sn", "4i", 0.3578, 0, 0.7126], ["Nb", "2a", 0, 0, 0], ["Cl", "4i", 0.1141, 0, 0.7541], ["Cl", "4i", 0.4083, 0, 0.1707], ["Cl", "8j", 0.134, 0.1869, 0.2505]], "relaxed_in": "r²SCAN+rVV10", "starting_structure": "a calculated one from the Alexandria database"}, "ground_state": {"method": "r²SCAN+rVV10", "program": "dft", "energy_above_hull_meV_per_atom": 44, "magnetic_order": "antiferromagnetic"}, "notes_on_the_results": {"notes": ["Every transition is moved up by 1.05 eV, which makes the least direct gap 1.56 eV, as in HSE06. That is also its band gap, to within 0.02 eV.", "The transition across r²SCAN+rVV10's least direct gap is forbidden or nearly so: its Kane energy 2|p|²/m is under 0.01 eV. No transition at that point up to 3.0 eV higher has a mean Kane energy of 1 eV.", "Some polarisation reaches 1 per μm at 1.70 eV, and each has done so by 2.71 eV. But they don't all reach it at once until 3.41 eV.", "Up to 9 eV, the mean ε₂, smoothed by 0.1 eV, has peaks of 0.21 at 1.8 eV, 1.5 at 2.8 eV, 5.6 at 5.3 eV and 5.0 at 6.8 eV.", "Light of 589 nm lies above the direct gap, so the index there is the real part of a complex one, which we haven't tested and which can change fast with the wavelength. The mean index rises by 0.1661 from 656 to 486 nm, for an Abbe number of 7.3, which doesn't count, since the crystal absorbs at or near those wavelengths.", "Sunlight (AM1.5G) offers 27.4 mA/cm² above the band gap of 1.55 eV, of which a film 500 nm thick on a mirror, with no reflection at its front, absorbs 10.1. With only the radiative loss of a perfect absorber with that gap, a film's efficiency would be 11.4%. That is as uncertain as the absorption near the edge.", "The shift exceeds the gap that it corrects, so the strength of the absorption near the edge is uncertain. Where that absorption is strong, the index is uncertain too, even at long wavelengths. In a magnet one shift for all transitions is crude, and those within an ion's own shell, which colour many such crystals, are missing. Local fields would lower the index and the absorption most for light polarised perpendicular to its layers. In our tests on four layered semiconductors, that index less the one within the layers was 0.2 to 0.6 too high, so a large birefringence may be half the real one, and a small one many times too small or of the wrong sign."]}, "run_times": {"this_property": ["HSE06 single point with band energies (22 atoms, 18 k-points, bands at 9 k-points, spin-polarised): 1.7 min on 32 vCPUs (Intel Xeon).", "r²SCAN+rVV10 single point with independent-particle optics (22 atoms, 96 k-points, 24-point k-mesh for the optics, 216 bands, k·p interpolation between the k-points, spin-polarised): 2.1 min on 16 vCPUs (Intel Xeon).", "r²SCAN+rVV10 single point with independent-particle optics (22 atoms, 96 k-points, 1 k-point for the optics, 44 empty bands, spin-polarised): 2.2 min on 16 vCPUs (Intel Xeon).", "Together these used 2.0 vCPU-hours."]}}